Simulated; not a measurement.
{"formula": "La2Rh4SnP3", "space_group": "P-4m2", "property": "Mössbauer parameters", "of": {"nucleus": "119Sn"}, "method": {"name": "r²SCAN", "program": "dft", "known_error": "In our tests its isomer shifts missed 27 measured ones by 0.12 mm/s on average, and its splittings were typically a quarter off, and too large for tin(II)."}, "notes": ["The parameters are for atoms at rest. Velocities are for the γ ray of 23.87 keV. The splitting has the sign of eQVzz, for the excited level's tabulated quadrupole moment Q of −132 mb (Stone, IAEA, INDC(NDS)-0833, 2021).", "The isomer shift is against CaSnO₃ or SnO₂, from the density at the nucleus by a straight line that is fitted to the measured shifts of 27 sites. How well it ranks similar crystals hasn't been tested.", "Spin–orbit coupling is left out, which can move the gradients at and beside Sn. In our tests it moved some heavy elements' by next to nothing, and Bi's in Bi₂Se₃ by over half."], "values": {"sites": {"Sn": {"isomer_shift_mm_per_s": 1.89, "quadrupole_splitting_mm_per_s": 1.81, "Vzz_1e21_V_per_m2": -21.8, "asymmetry": 0, "Vzz_axis": "along c"}}}, "structure": {"cell": {"a": 4.158, "c": 10.419}, "sites": [["La", "2g", 0, 0.5, 0.2407], ["Rh", "1a", 0, 0, 0], ["Rh", "1b", 0.5, 0.5, 0], ["Rh", "2g", 0, 0.5, 0.6488], ["Sn", "1c", 0.5, 0.5, 0.5], ["P", "1d", 0, 0, 0.5], ["P", "2g", 0, 0.5, 0.8724]], "relaxed_in": "r²SCAN", "starting_structure": "a calculated one from the Alexandria database"}, "ground_state": {"method": "r²SCAN", "program": "dft", "energy_above_hull_meV_per_atom": 113, "magnetic_order": "none"}, "notes_on_the_results": {"notes": ["By Löwdin's projections, Sn's valence shell holds 1.35 s and 2.58 p electrons, of which the p orbital along the axis of Vzz holds 1.02 electrons, and the two across it 0.78 each on average. These counts move charge from anions to cations, so they compare only between sites with like neighbours, and to about 0.03 electron. In our tests such counts followed large changes of a gradient, but not always those of about 10%. In a few test crystals an s electron was worth about +3.6 mm/s of shift, and a p electron −0.4."]}, "run_times": {"this_property": ["r²SCAN single point with electric field gradients (10 atoms, 2,250 k-points): 49 s on 16 vCPUs (Intel Xeon).", "r²SCAN single point with electric field gradients (10 atoms, 1,014 k-points): 52 s on 4 vCPUs (Intel Xeon).", "r²SCAN single point (10 atoms, 486 k-points): 53 s on 4 vCPUs (Intel Xeon).", "Together these used 20 vCPU-minutes."]}}